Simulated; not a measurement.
{"formula": "Pd5CdP", "space_group": "P4/mmm", "property": "surface energy and work function", "of": {"face": "(1 0 0)", "terminations": ["Pd3P, with Pd2Cd at 1.97 Å beneath it as cut", "Pd2Cd, with Pd3P at 1.97 Å beneath it as cut"]}, "method": {"name": "r²SCAN on a slab", "program": "dft", "known_error": "In our r²SCAN tests, work functions were 0.2 eV too low on average and up to 0.7 (37 faces of 16 crystals), and five elements' mean surface energies within 21% of measurement; compounds' are untested."}, "notes": ["The surface stress is rough: in our test on one face of a metal, it went from 0.8 to 1.9 N/m with the mesh and the thickness.", "The cut breaks 21.8 Pd–Pd (2.78 to 2.88 Å), 14.5 Pd–Cd (2.78 to 2.88 Å) and 7.3 Pd–P (2.41 Å) bonds per nm², for the two new faces together.", "The slab's two sides differ, so its energy and stress are their means, and any pair of numbers is in the order of the terminations.", "The slab is bare and stoichiometric. A learned potential (PET-OMat) chose its cut and starting positions, from which r²SCAN relaxed it, with its middle held. A reconstruction may have been missed, and no other thickness was tried."], "values": {"mean_surface_energy_J_per_m2": 1.48, "work_function_eV": [4.9, 4.4], "mean_tensile_surface_stress_averaged_over_directions_N_per_m": 1.9, "outer_atoms_move_out_from_slab_middle_A": [{"Pd": -0.02, "P": -0.07}, {"Pd": -0.07, "Cd": 0.01}]}, "structure": {"cell": {"a": 3.936, "c": 6.996}, "sites": [["Pd", "1a", 0, 0, 0], ["Pd", "4i", 0, 0.5, 0.3006], ["Cd", "1c", 0.5, 0.5, 0], ["P", "1b", 0, 0, 0.5]], "relaxed_in": "r²SCAN", "starting_structure": "a calculated one from the Materials Project", "slab": {"atoms": 28, "thickness_A": 15.7, "surface_cell": {"a": 3.94, "b": 7.0, "gamma": 90.0}}}, "ground_state": {"method": "r²SCAN", "program": "dft", "energy_above_hull_meV_per_atom": 0, "magnetic_order": "none"}, "notes_on_the_results": {"notes": ["Another cut of this face gives 1.53 J/m²."]}, "run_times": {"this_property": ["The learned potential PET-OMat, first guess at the structure, which DFT may not use (7 atoms): 9 s on 4 vCPUs (AMD EPYC).", "The learned potential PET-OMat, screening and relaxations of candidate slabs, 3 runs (at most 112 atoms): from 34 s (1 face) to 2.9 min (13 faces) on 16 vCPUs, summing to 4.2 min.", "r²SCAN relaxation in a fixed cell, 5 runs (cell with vacuum): from 28 s (28 atoms, 49 k-points, 4 steps) to 91 s (56 atoms, 25 k-points, 5 steps) on 16 vCPUs (AMD EPYC), summing to 4.5 min.", "r²SCAN single point, 8 runs: from 18 s (14 atoms, 10×10×10 k-mesh) to 94 s (56 atoms, 56 k-points, cell with vacuum) on 16 vCPUs, summing to 6.3 min.", "r²SCAN single point, 2 runs (7 atoms): 22 s (1,904 k-points) and 31 s (1,862 k-points) on 4 vCPUs (AMD EPYC).", "Together these used 4.1 vCPU-hours.", "These runs were for 5 cuts of its faces together."]}}